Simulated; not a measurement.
{"formula": "InCrSnF6", "space_group": "P3m1", "property": "infrared spectrum", "method": {"name": "r²SCAN+U+rVV10 (U = 1 eV on Cr), from the harmonic vibrations at Γ and the Born charges, with those charges from Berry phases, and with the electronic permittivity in HSE06", "program": "dft", "known_error": "In our tests of r²SCAN on 200 measured infrared and Raman lines of 41 crystals, half of the frequencies were within 1.6% and nine in ten within 7%, soft ones worst, but no intensity was compared with a measurement; none of those tests was on a magnet."}, "notes": ["In our tests HSE06's electronic permittivity was 5% below the measured one in MnO, and 7 to 25% below PBEsol+U's in four oxides.", "By symmetry, the optical modes are 6A1 + 8E, seen in both Raman and infrared spectra; and 2A2, seen in neither.", "Only a few kinds of bond are examined in naming a mode's motion, so it may also stretch others.", "The magnetic order has less symmetry than the atoms, and the modes are averaged over its domains, so any splitting that it causes is left out.", "The lines are at their harmonic, transverse frequencies. Stability away from Γ wasn't calculated. Intensities are areas, averaged over directions and for a mole of the formula as it's written. A relative one has the largest as 100, and is null where symmetry forbids the line. Brackets give the direction of the field that is absorbed. Only the main shares of the kinetic energy are given.", "The values leave out spin–orbit coupling.", "The remaining notes are on the crystal's structure and ground state.", "In our tests on five chlorides and bromides, the gap in r²SCAN with a U was up to 1.5 eV too narrow. We have tested no fluoride, whose gap may be several eV too narrow.", "r²SCAN+U+rVV10 can choose the wrong magnetic order, or give one to a crystal that really has none."], "caution": "Some of these results are doubtful; see the notes after them.", "values": {"infrared_active_lines": 14, "strongest_line_cm-1": 514, "its_intensity_km_per_mol": 1232, "total_intensity_km_per_mol": 3122, "highest_polar_longitudinal_frequency_cm-1": 591, "lines": [{"frequency_cm-1": 38, "symmetry": "E (⊥ c)", "relative_intensity": 18, "raman_active": true, "kinetic_energy": "F 69%, Sn 29%"}, {"frequency_cm-1": 52, "symmetry": "A2", "relative_intensity": null, "raman_active": false, "kinetic_energy": "F 100%", "motion": "turns CrF₆ groups"}, {"frequency_cm-1": 82, "symmetry": "E (⊥ c)", "relative_intensity": 8, "raman_active": true, "kinetic_energy": "In 71%"}, {"frequency_cm-1": 93, "symmetry": "A1 (∥ c)", "relative_intensity": 3, "raman_active": true, "kinetic_energy": "In 64%, Sn 28%"}, {"frequency_cm-1": 126, "symmetry": "A1 (∥ c)", "relative_intensity": 9, "raman_active": true, "kinetic_energy": "F 34%, Sn 32%, Cr 27%"}, {"frequency_cm-1": 137, "symmetry": "E (⊥ c)", "relative_intensity": 29, "raman_active": true, "kinetic_energy": "F 82%, Sn 16%"}, {"frequency_cm-1": 213, "symmetry": "E (⊥ c)", "relative_intensity": 0, "raman_active": true, "kinetic_energy": "F 93%", "motion": "bends CrF₆ groups"}, {"frequency_cm-1": 215, "symmetry": "A2", "relative_intensity": null, "raman_active": false, "kinetic_energy": "F 100%", "motion": "bends CrF₆ groups"}, {"frequency_cm-1": 253, "symmetry": "A1 (∥ c)", "relative_intensity": 0, "raman_active": true, "kinetic_energy": "F 83%, Cr 17%", "motion": "bends CrF₆ groups"}, {"frequency_cm-1": 279, "symmetry": "E (⊥ c)", "relative_intensity": 0, "raman_active": true, "kinetic_energy": "F 78%, Cr 18%", "motion": "bends CrF₆ groups"}, {"frequency_cm-1": 301, "symmetry": "E (⊥ c)", "relative_intensity": 39, "raman_active": true, "kinetic_energy": "F 88%", "motion": "bends CrF₆ groups"}, {"frequency_cm-1": 358, "symmetry": "A1 (∥ c)", "relative_intensity": 6, "raman_active": true, "kinetic_energy": "F 90%", "motion": "bends CrF₆ groups"}, {"frequency_cm-1": 398, "symmetry": "E (⊥ c)", "relative_intensity": 4, "raman_active": true, "kinetic_energy": "F 93%", "motion": "stretches Cr–F antisymmetrically"}, {"frequency_cm-1": 472, "symmetry": "A1 (∥ c)", "relative_intensity": 14, "raman_active": true, "kinetic_energy": "F 75%, Cr 24%", "motion": "stretches Cr–F"}, {"frequency_cm-1": 514, "symmetry": "E (⊥ c)", "relative_intensity": 100, "raman_active": true, "kinetic_energy": "F 57%, Cr 43%", "motion": "stretches Cr–F antisymmetrically"}, {"frequency_cm-1": 542, "symmetry": "A1 (∥ c)", "relative_intensity": 23, "raman_active": true, "kinetic_energy": "F 81%, Cr 18%", "motion": "stretches Cr–F"}]}, "structure": {"cell": {"a": 5.739, "c": 4.878}, "sites": [["In", "1a", 0, 0, 0], ["Cr", "1b", "1/3", "2/3", 0.4353], ["Sn", "1c", "2/3", "1/3", 0.5207], ["F", "3d", 0.1749, 0.8251, 0.6472], ["F", "3d", 0.5016, 0.4984, 0.2263]], "relaxed_in": "r²SCAN+U+rVV10 (U = 1 eV on Cr)", "starting_structure": "a calculated one from the Alexandria database"}, "ground_state": {"method": "r²SCAN+U+rVV10", "program": "dft", "energy_above_hull_meV_per_atom": 69, "magnetic_order": "ferromagnetic", "kind_of_order_is_decided_in_this_method": false}, "notes_on_the_results": {"notes": ["The Born charges, as means over directions and each element's atoms, are 1.98 for In, 3.36 for Cr, 3.10 for Sn and −1.41 for F. A line's dipole needn't follow from the mean Born charges, since their principal values run from 2.38 to 3.86 for Cr and from −2.24 to −0.64 for F.", "The polar mode at 38 cm⁻¹ is so soft that a small error in the forces would move it far.", "The remaining notes are on the crystal's structure and ground state.", "The crystal's relaxation began in space group P3 with 9 atoms in the primitive cell, and ended within 0.03 Å of the higher symmetry of space group P3m1.", "The magnetic order is undecided, since the lowest states are too close to rank with confidence.", "The gap depends on the order: in r²SCAN+U+rVV10 and on the same k-points, another state, with opposed spins and no net moment, has a gap that is 0.14 eV wider."]}, "run_times": {"this_property": ["r²SCAN+U+rVV10 finite-difference Γ-point phonons with their ground state (9 atoms, 150 k-points, spin-polarised): 2.9 min on 16 vCPUs (Intel Xeon).", "r²SCAN+U+rVV10 single point with Berry-phase polarisation (9 atoms, 150 k-points, spin-polarised): 20 s on 4 vCPUs (Intel Xeon).", "r²SCAN+U+rVV10 single point with Berry-phase polarisation, 18 runs (9 atoms, 150 k-points, spin-polarised): 13 to 24 s each on 16 vCPUs (Intel Xeon), summing to 5.3 min.", "HSE06 single point (9 atoms, 36 k-points, spin-polarised): 35 s on 16 vCPUs (Intel Xeon).", "HSE06 DFPT permittivity and Born charges with their ground state (9 atoms, 36 k-points, further k-points of its own for the field's response, spin-polarised): 4.5 min on 16 vCPUs (Intel Xeon).", "Together these used 3.6 vCPU-hours."]}}